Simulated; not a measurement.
{"formula": "Y10Bi3Sb3", "space_group": "P-62m", "property": "magnetic ground state among collinear orders", "method": {"name": "r²SCAN+rVV10", "program": "dft", "known_error": "On metals with no moment on V to Ni or in an f shell in our tests, it told rightly whether a magnet has a net moment or is an antiferromagnet in 4 of 7, gave moments to 7 of 18 that have no magnetic order, and made weak magnets' moments several times too large. Its competing phases and elements may have used any of our builds. Put on one zero, their energies agreed within 0.13 meV per atom in nine of ten, but about one magnetic run in fifty ended in another state."}, "notes": ["The moments are spins alone, and a site's is that within a sphere whose radius is about 0.4 of its atom's shortest bond.", "A label such as Y1 counts that element's sites, in the structure's order.", "The values with spin–orbit coupling rest on a further run, with no atom moved and the spins started along c. All the others leave it out."], "caution": "Some of these results are doubtful; see the notes after them.", "values": {"magnetic_order": "ferromagnetic", "kind_of_order_is_decided_in_this_method": false, "net_moment_μB_per_formula_unit": 2.56, "magnetisation_T": 0.067, "site_moments_μB": {"Y1": 0.08, "Y2": 0.04, "Y3": 0.26}, "spin_polarisation_at_fermi_level_percent": -14, "with_spin_orbit": {"sizes_of_spin_moments_μB": {"Y": {"from": 0.05, "to": 0.26}}, "net_spin_moment_μB_per_formula_unit": 2.68}, "without_it_on_the_same_k_points": {"sizes_of_spin_moments_μB": {"Y": {"from": 0.05, "to": 0.26}}, "net_spin_moment_μB_per_formula_unit": 2.67}, "list_of_orders": [{"order": "spins opposed in all of the Y3–Y3 pairs at 5.22 Å", "energy_meV_per_magnetic_atom": -0.7}, {"order": "parallel spins", "energy_meV_per_magnetic_atom": 0}, {"order": "spins opposed in 1/3 of the Y3–Y3 pairs at 5.22 Å", "energy_meV_per_magnetic_atom": 1.4}, {"order": "spins opposed in 2/3 of the Y3–Y3 pairs at 5.22 Å", "energy_meV_per_magnetic_atom": 1.5}]}, "structure": {"cell": {"a": 9.037, "c": 6.338}, "sites": [["Y", "3f", 0.2468, 0, 0], ["Y", "3g", 0.7521, 0, 0.5], ["Y", "4h", "1/3", "2/3", 0.2539], ["Bi", "3f", 0.6112, 0, 0], ["Sb", "3g", 0.3863, 0, 0.5]], "relaxed_in": "r²SCAN+rVV10", "starting_structure": "a calculated one from the Alexandria database"}, "ground_state": {"method": "r²SCAN+rVV10", "program": "dft", "energy_above_hull_meV_per_atom": 3}, "notes_on_the_results": {"notes": ["By their coarse meshes of k-points, the list's energies can be several meV off.", "The polarisation is averaged over about 0.1 eV, and is negative since it favours the minority spin.", "The magnetic order is undecided, since the lowest states are too close to rank with confidence. One of them has opposed spins and no net moment, and the values are for another. DFT often gives a metal weak moments that the real one lacks, so this one's may not be real.", "This is the lowest state found from 18 collinear starts. The list's distances and energies, per magnetic atom, are from rougher runs with fewer k-points, on the structure relaxed from parallel spins. With the full k-points, and relaxed only where that promised a gain, the best other state lies 2.0 meV per magnetic atom higher. The list leaves out the state without moments, which lies at +17.6. The atoms that count as magnetic here are 2/5 of the Y."]}}